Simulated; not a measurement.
{"series": "recombinative desorption, as the site's atoms change (reaction: H* + H* → H₂(g); crystal: Si; face: (001)-2×1; cover of the other sites: none; site: the two atoms of one dimer)", "what_changes": "the site's atoms", "about": "These values are gathered from the members' own records, and the series may have further members that aren't given here. A pair of members is compared in the methods that have both. The methods disagree on it if two put it in opposite orders, each by more than any stated margin, and it's otherwise too close to tell if one is within that margin. Signs are counted likewise. A percentage is null where the mean size is within the margin. Agreement between methods doesn't show that they're right.", "quantities": [{"quantity": "the barrier from the lowest earlier minimum on the surface to the saddle, in eV", "methods_and_checks": ["Plane-wave PAW DFT on slabs in the DFT code, with no zero-point terms. A learned potential proposed the structures, r²SCAN+rVV10 converged them, and any other method is a single point on those. This sort of step missed our check against measurements. Against 6 measured barriers to the desorption of H₂ from Si, Ge and diamond, and of HCl and HBr from Ge, with zero-point terms added and the lowest of our mechanisms for each, r²SCAN+rVV10 was off by 0.33 eV on average (15% of their mean size), and too high in 4. On the same structures the error was 0.34 eV (15%) in HSE06-D3(BJ), 0.43 eV (19%) in rev-vdW-DF2, 0.49 eV (21%) in RPBE. Of 8 differences over 0.3 eV between those cases, r²SCAN+rVV10 had the right sign in 8, and was off by 0.63 eV (39%) on average. Most of the references rest on desorption peaks with an assumed prefactor, and are uncertain by about 15%. The largest misses, on diamond, are each for one mechanism. RPBE has no dispersion term, so can put a state that dispersion binds, as it does a large adsorbed molecule, far too high. The methods' agreement is therefore also counted without it."], "members": [{"member": "at the two atoms of one dimer (Ge–H and Ge–H)", "note": "Its own record lists a doubt.", "r²SCAN+rVV10": 2.02, "HSE06-D3(BJ)": 2.03, "rev-vdW-DF2": 1.79, "RPBE": 1.83}, {"member": "at the two atoms of one dimer (Si–H and C–H)", "r²SCAN+rVV10": 2.78, "HSE06-D3(BJ)": 2.81, "rev-vdW-DF2": 2.66, "RPBE": 2.68}, {"member": "at the two atoms of one dimer (Si–H and Ge–H)", "note": "Its own record lists a doubt.", "r²SCAN+rVV10": 2.04, "HSE06-D3(BJ)": 2.03, "rev-vdW-DF2": 1.83, "RPBE": 1.83}, {"member": "at the two atoms of one dimer (Si–H and Si–H)", "r²SCAN+rVV10": 2.47, "HSE06-D3(BJ)": 2.43, "rev-vdW-DF2": 2.32, "RPBE": 2.33}, {"member": "at the two atoms of one dimer (Si–H and Sn–H)", "note": "Its own record lists a doubt.", "r²SCAN+rVV10": 1.59, "HSE06-D3(BJ)": 1.59, "rev-vdW-DF2": 1.38, "RPBE": 1.39}], "agreement": {"margin": 0.03, "all methods but RPBE": {"on_each_member's_sign": {"agree": 5, "disagree": 0}, "on_each_pair's_order": {"agree": 9, "disagree": 0, "too_close_to_tell": 1}}, "all methods": {"on_each_member's_sign": {"agree": 5, "disagree": 0}, "on_each_pair's_order": {"agree": 9, "disagree": 0, "too_close_to_tell": 1}}, "HSE06-D3(BJ) against r²SCAN+rVV10": {"on_each_member's_sign": {"agree": 5, "disagree": 0}, "on_each_pair's_order": {"agree": 9, "disagree": 0, "too_close_to_tell": 1}, "mean_difference": -0.002, "mean_absolute_difference_as_percent_of_the_mean_size": 0.8, "mean_absolute_difference_in_changes_between_members_as_percent_of_their_mean_size": 5.7}, "rev-vdW-DF2 against r²SCAN+rVV10": {"on_each_member's_sign": {"agree": 5, "disagree": 0}, "on_each_pair's_order": {"agree": 9, "disagree": 0, "too_close_to_tell": 1}, "mean_difference": -0.184, "mean_absolute_difference_as_percent_of_the_mean_size": 8.4, "mean_absolute_difference_in_changes_between_members_as_percent_of_their_mean_size": 9.9}, "RPBE against r²SCAN+rVV10": {"on_each_member's_sign": {"agree": 5, "disagree": 0}, "on_each_pair's_order": {"agree": 9, "disagree": 0, "too_close_to_tell": 1}, "mean_difference": -0.168, "mean_absolute_difference_as_percent_of_the_mean_size": 7.7, "mean_absolute_difference_in_changes_between_members_as_percent_of_their_mean_size": 9.9}}}, {"quantity": "the largest rise on the whole way from the reactants to the products, any desorption included, in eV", "methods_and_checks": ["Plane-wave PAW DFT on slabs in the DFT code, with no zero-point terms. A learned potential proposed the structures, r²SCAN+rVV10 converged them, and any other method is a single point on those. This sort of step missed our check against measurements. Against 6 measured barriers to the desorption of H₂ from Si, Ge and diamond, and of HCl and HBr from Ge, with zero-point terms added and the lowest of our mechanisms for each, r²SCAN+rVV10 was off by 0.33 eV on average (15% of their mean size), and too high in 4. On the same structures the error was 0.34 eV (15%) in HSE06-D3(BJ), 0.43 eV (19%) in rev-vdW-DF2, 0.49 eV (21%) in RPBE. Of 8 differences over 0.3 eV between those cases, r²SCAN+rVV10 had the right sign in 8, and was off by 0.63 eV (39%) on average. Most of the references rest on desorption peaks with an assumed prefactor, and are uncertain by about 15%. The largest misses, on diamond, are each for one mechanism. RPBE has no dispersion term, so can put a state that dispersion binds, as it does a large adsorbed molecule, far too high. The methods' agreement is therefore also counted without it."], "members": [{"member": "at the two atoms of one dimer (Ge–H and Ge–H)", "note": "Its own record lists a doubt.", "r²SCAN+rVV10": 2.02, "HSE06-D3(BJ)": 2.03, "rev-vdW-DF2": 1.79, "RPBE": 1.83}, {"member": "at the two atoms of one dimer (Si–H and C–H)", "r²SCAN+rVV10": 2.78, "HSE06-D3(BJ)": 2.81, "rev-vdW-DF2": 2.66, "RPBE": 2.68}, {"member": "at the two atoms of one dimer (Si–H and Ge–H)", "note": "Its own record lists a doubt.", "r²SCAN+rVV10": 2.04, "HSE06-D3(BJ)": 2.03, "rev-vdW-DF2": 1.83, "RPBE": 1.83}, {"member": "at the two atoms of one dimer (Si–H and Si–H)", "r²SCAN+rVV10": 2.47, "HSE06-D3(BJ)": 2.43, "rev-vdW-DF2": 2.32, "RPBE": 2.33}, {"member": "at the two atoms of one dimer (Si–H and Sn–H)", "note": "Its own record lists a doubt.", "r²SCAN+rVV10": 1.59, "HSE06-D3(BJ)": 1.59, "rev-vdW-DF2": 1.38, "RPBE": 1.39}], "agreement": {"margin": 0.03, "all methods but RPBE": {"on_each_member's_sign": {"agree": 5, "disagree": 0}, "on_each_pair's_order": {"agree": 9, "disagree": 0, "too_close_to_tell": 1}}, "all methods": {"on_each_member's_sign": {"agree": 5, "disagree": 0}, "on_each_pair's_order": {"agree": 9, "disagree": 0, "too_close_to_tell": 1}}, "HSE06-D3(BJ) against r²SCAN+rVV10": {"on_each_member's_sign": {"agree": 5, "disagree": 0}, "on_each_pair's_order": {"agree": 9, "disagree": 0, "too_close_to_tell": 1}, "mean_difference": -0.002, "mean_absolute_difference_as_percent_of_the_mean_size": 0.8, "mean_absolute_difference_in_changes_between_members_as_percent_of_their_mean_size": 5.7}, "rev-vdW-DF2 against r²SCAN+rVV10": {"on_each_member's_sign": {"agree": 5, "disagree": 0}, "on_each_pair's_order": {"agree": 9, "disagree": 0, "too_close_to_tell": 1}, "mean_difference": -0.184, "mean_absolute_difference_as_percent_of_the_mean_size": 8.4, "mean_absolute_difference_in_changes_between_members_as_percent_of_their_mean_size": 9.9}, "RPBE against r²SCAN+rVV10": {"on_each_member's_sign": {"agree": 5, "disagree": 0}, "on_each_pair's_order": {"agree": 9, "disagree": 0, "too_close_to_tell": 1}, "mean_difference": -0.168, "mean_absolute_difference_as_percent_of_the_mean_size": 7.7, "mean_absolute_difference_in_changes_between_members_as_percent_of_their_mean_size": 9.9}}}, {"quantity": "the reaction energy, in eV", "methods_and_checks": ["Plane-wave PAW DFT on slabs in the DFT code, with no zero-point terms. A learned potential proposed the structures, r²SCAN+rVV10 converged them, and any other method is a single point on those. This sort of step missed our check against measurements. Against 6 measured barriers to the desorption of H₂ from Si, Ge and diamond, and of HCl and HBr from Ge, with zero-point terms added and the lowest of our mechanisms for each, r²SCAN+rVV10 was off by 0.33 eV on average (15% of their mean size), and too high in 4. On the same structures the error was 0.34 eV (15%) in HSE06-D3(BJ), 0.43 eV (19%) in rev-vdW-DF2, 0.49 eV (21%) in RPBE. Of 8 differences over 0.3 eV between those cases, r²SCAN+rVV10 had the right sign in 8, and was off by 0.63 eV (39%) on average. Most of the references rest on desorption peaks with an assumed prefactor, and are uncertain by about 15%. The largest misses, on diamond, are each for one mechanism. RPBE has no dispersion term, so can put a state that dispersion binds, as it does a large adsorbed molecule, far too high. The methods' agreement is therefore also counted without it."], "members": [{"member": "at the two atoms of one dimer (Ge–H and Ge–H)", "note": "Its own record lists a doubt.", "r²SCAN+rVV10": 1.33, "HSE06-D3(BJ)": 1.3, "rev-vdW-DF2": 0.97, "RPBE": 0.81}, {"member": "at the two atoms of one dimer (Si–H and C–H)", "r²SCAN+rVV10": 2.19, "HSE06-D3(BJ)": 2.28, "rev-vdW-DF2": 1.97, "RPBE": 1.85}, {"member": "at the two atoms of one dimer (Si–H and Ge–H)", "note": "Its own record lists a doubt.", "r²SCAN+rVV10": 1.66, "HSE06-D3(BJ)": 1.62, "rev-vdW-DF2": 1.33, "RPBE": 1.17}, {"member": "at the two atoms of one dimer (Si–H and Si–H)", "r²SCAN+rVV10": 2.1, "HSE06-D3(BJ)": 2.04, "rev-vdW-DF2": 1.82, "RPBE": 1.68}, {"member": "at the two atoms of one dimer (Si–H and Sn–H)", "note": "Its own record lists a doubt.", "r²SCAN+rVV10": 1.28, "HSE06-D3(BJ)": 1.25, "rev-vdW-DF2": 0.96, "RPBE": 0.82}], "agreement": {"margin": 0.03, "all methods but RPBE": {"on_each_member's_sign": {"agree": 5, "disagree": 0}, "on_each_pair's_order": {"agree": 9, "disagree": 0, "too_close_to_tell": 1}}, "all methods": {"on_each_member's_sign": {"agree": 5, "disagree": 0}, "on_each_pair's_order": {"agree": 9, "disagree": 0, "too_close_to_tell": 1}}, "HSE06-D3(BJ) against r²SCAN+rVV10": {"on_each_member's_sign": {"agree": 5, "disagree": 0}, "on_each_pair's_order": {"agree": 10, "disagree": 0}, "mean_difference": -0.014, "mean_absolute_difference_as_percent_of_the_mean_size": 2.9, "mean_absolute_difference_in_changes_between_members_as_percent_of_their_mean_size": 12.0}, "rev-vdW-DF2 against r²SCAN+rVV10": {"on_each_member's_sign": {"agree": 5, "disagree": 0}, "on_each_pair's_order": {"agree": 9, "disagree": 0, "too_close_to_tell": 1}, "mean_difference": -0.302, "mean_absolute_difference_as_percent_of_the_mean_size": 17.6, "mean_absolute_difference_in_changes_between_members_as_percent_of_their_mean_size": 12.7}, "RPBE against r²SCAN+rVV10": {"on_each_member's_sign": {"agree": 5, "disagree": 0}, "on_each_pair's_order": {"agree": 9, "disagree": 0, "too_close_to_tell": 1}, "mean_difference": -0.446, "mean_absolute_difference_as_percent_of_the_mean_size": 26.1, "mean_absolute_difference_in_changes_between_members_as_percent_of_their_mean_size": 16.6}}}]}